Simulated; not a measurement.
{"step": "C2H4* → CH2CH* + H*", "face": "Ir(100)", "about": "Part of a network of reactions for the thermal atomic layer deposition of Ir on itself. The slab was cut from the crystal at rev-vdW-DF2's lattice (a = 3.859 Å), and is 7.7 Å thick, with its lowest 60% of atoms held. In rev-vdW-DF2 its surface energy is 22% above that of the lowest face that was tried, (111). In rev-vdW-DF2's tests of this slab with Cl, CO and an adatom, a finer k-mesh than the energies' moved an energy of adsorption by up to 0.009 eV (0.5%), a wider cell (where the site was the same) by 0.02 eV (0.9%), and more held layers by 0.06 eV (3.3%), where the percentages are of those energies' mean size. This face is as it was cut. A real clean Ir(100) takes on a denser, nearly hexagonal top layer, which many adsorbates undo, and which wasn't calculated.", "method": "Plane-wave PAW DFT in our DFT code. rev-vdW-DF2 made the structures and vibrations, from starts that learned potentials proposed, and r²SCAN+rVV10, optB88-vdW and RPBE are single points on those structures. optB88-vdW is close kin to rev-vdW-DF2, so their agreement shows little, and RPBE has no dispersion, so it binds large fragments too weakly. A star marks what is adsorbed. Each fragment is alone in its cell on a clean face, where a film that grows is crowded and rough. Energies are electronic, with no zero-point energy unless they say so. The slab is Ir80, with its lowest 48 atoms held, in a cell of 1.19 nm² by 22.5 Å, with a dipole correction. Its k-mesh is 2×2 shifted for structures and 3×3 shifted for energies, which are extrapolated from a Gaussian smearing of 0.2 eV. Each energy had a search for lower electronic states. rev-vdW-DF2's also tested for a magnet, and the other methods have spin only where it found one. Wavenumbers are with the slab held still, so by the reduced mass the stretch of a bond to one of its atoms is too low, by up to about half where that atom is much the lighter. Reactants and products are each at their lowest found, and apart, from runs that aren't among those timed here. Free molecules and solids were relaxed in rev-vdW-DF2 too, in cells and meshes of their own, and each method has one cutoff for them and the slab. Atoms count as bonded within 1.22 times the sum of their covalent radii plus 0.1 Å, and hollows of different stacking aren't told apart.", "search": "The learned potential PET-MAD began 18 scans and 40 guesses with the bonds half made, and refined the lowest, which it also tried at 24 other places. Another learned potential climbed from 32 copies of the lowest tops. DFT tried 4 of the lowest paths, and a lower one may exist. Moves between sites and conformers are taken to be faster than the step. One calculator jumped between all these structures, which is the likely cause of any warning on its trajectory's energy.", "known_errors": ["Against 15 barriers of small molecules on Ru, Rh, Ir and NiAl, derived from measurements (three are those of functionals that match molecular beams, one of them RPBE), the mean absolute error was 0.41 eV (46% of the mean size) in rev-vdW-DF2, 0.50 (55%) in r²SCAN+rVV10, 0.35 (39%) in optB88-vdW and 0.16 (18%) in RPBE. On average rev-vdW-DF2 put the 7 from the gas 0.56 eV (77%) too low, the 5 splittings on the surface 0.29 eV (31%) too low and the 3 recombinations 0.28 eV (22%) too high. In rev-vdW-DF2, 29 differences between them of over 0.2 eV (0.87 on average) were 58% off, and 86% had the right sign. So rev-vdW-DF2 missed our pass mark (0.2 eV and 25%, with differences under 50% off and 85% right in sign). RPBE met it. Trends between faces are barely tested. No measured case had a halogen, a precursor or a large ligand, or was on Mo or a silicide.", "A random 162 steps were searched again on PET-MAD alone, about three times as hard and from another seed. In rev-vdW-DF2 its top was over 0.1 eV lower (about 14% of a typical barrier) in 24, and that much higher in 11. Only 10 of the lower ones were converged saddles that lead to the products, and those were at most 0.5 eV lower.", "As a test of the program alone, VASP made r²SCAN+rVV10 single points on the same structures for 1099 steps of smaller fragments without spin. Its barriers differed from our DFT code's by a mean 0.004 eV (0.6% of their mean size), and by at most 0.03."], "outcome": "The top is a saddle that was converged on DFT's forces, with a negative curvature along its mode. DFT relaxations from its two sides gave the structures before and after it. Those could stop at 0.05 eV/Å, so either may be a shelf and no true minimum.", "top_above_the_reactants_eV": {"rev-vdW-DF2": 0.29, "r²SCAN+rVV10": 0.18, "optB88-vdW": 0.45, "RPBE": 0.47, "range": "0.29 eV, 83% of their mean size (0.27 eV without RPBE)"}, "top_above_the_free_molecule_eV": {"rev-vdW-DF2": -1.39, "r²SCAN+rVV10": -1.74, "optB88-vdW": -1.17, "RPBE": -0.45, "range": "1.29 eV, 109% of their mean size (0.57 eV without RPBE)", "signs": "agree"}, "reaction_energy_eV": {"rev-vdW-DF2": -0.41, "r²SCAN+rVV10": -0.57, "optB88-vdW": -0.24, "RPBE": -0.2, "range": "0.37 eV, 104% of their mean size (0.33 eV without RPBE)", "signs": "agree"}, "rates": {"about": "By transition-state theory, at kT/h over the highest in free energy of the top and the two sides, with no tunnelling, diffusion or count of equivalent paths. Where two fragments meet, a constant is per site, and is to be multiplied by both coverages. The adsorbate's atoms vibrate harmonically on a rigid slab, with imaginary modes and those under 50 cm⁻¹ raised to that, which understates the entropy of what is loosely bound.", "°C": [200, 300, 400], "forward": {"rev-vdW-DF2_zero_point_change_to_the_top_eV": -0.19, "rev-vdW-DF2_prefactor_over_the_top_at_300_°C_per_s": "1.6e+12", "log10_rate_constant_per_s": {"rev-vdW-DF2": [11.2, 11.4, 11.6], "r²SCAN+rVV10": [12.3, 12.3, 12.3], "optB88-vdW": [9.4, 10.0, 10.3], "RPBE": [9.2, 9.8, 10.2], "range": [3.1, 2.5, 2.1], "range_without_RPBE": [2.9, 2.3, 2.0]}}, "backward": {"rev-vdW-DF2_zero_point_change_to_the_top_eV": 0.04, "rev-vdW-DF2_prefactor_over_the_top_at_300_°C_per_s": "7.0e+12", "log10_rate_constant_per_s": {"rev-vdW-DF2": [5.0, 6.4, 7.4], "r²SCAN+rVV10": [4.4, 5.9, 6.9], "optB88-vdW": [5.1, 6.4, 7.4], "RPBE": [5.2, 6.6, 7.5], "range": [0.8, 0.7, 0.6], "range_without_RPBE": [0.7, 0.5, 0.5]}}, "from_the_gas": {"about": "Of an ideal gas that is trapped at every collision, and then either leaves or takes this step, on 15 sites a nm².", "collisions_per_site_and_s_at_10_Pa": [15000.0, 14000.0, 13000.0], "log10_chance_per_collision": {"rev-vdW-DF2": [0.0, 0.0, 0.0], "r²SCAN+rVV10": [0.0, 0.0, 0.0], "optB88-vdW": [0.0, 0.0, 0.0], "RPBE": [0.0, -0.1, -0.3], "range": [0.0, 0.1, 0.3], "range_without_RPBE": [0.0, 0.0, 0.0]}}}, "in_rev-vdW-DF2": {"apart": {"C2H4*": "C to 1 Ir (×2)", "CH2CH*": "C to 2 Ir (×2); H to 1 Ir", "H*": "H to 2 Ir"}, "along_the_path": {"before": {"eV_against_the_top_on_the_structures_mesh": -0.06, "parting_C1–H3_Å": 1.21, "bonded": "C to 2 Ir (×2); H to 1 Ir (×2)"}, "top": {"eV_against_the_top_on_the_structures_mesh": 0.0, "parting_C1–H3_Å": 1.47, "bonded": "C to 2 Ir (×2); H to 1 Ir (×2)"}, "after": {"eV_against_the_top_on_the_structures_mesh": -0.67, "parting_C1–H3_Å": 2.9, "bonded": "C to 2 Ir (×2); H to 2 Ir; H to 1 Ir"}}, "at_the_top": {"bonds_to_the_slab_Å": {"C1–Ir(s)": [2.09, 2.22], "H3–Ir(s)": [1.67], "C4–Ir(s)": [2.13, 2.33], "H5–Ir(s)": [1.81]}, "own_bonds_Å": {"C1–H2": 1.1, "C1–C4": 1.49, "C4–H5": 1.22, "C4–H6": 1.1}, "bader_charge_e": -0.26, "bader_charges_e": {"C1": -0.22, "H2": 0.07, "H3": 0.01, "C4": -0.21, "H5": 0.01, "H6": 0.08}, "work_function_eV": {"clean": 5.81, "with_it": 5.22}, "d_band_centre_of_the_bonded_atoms_when_clean_eV": -2.02, "largest_move_of_a_slab_atom_Å": 0.13, "wavenumbers_cm-1": "687i 229 300 367 446 553 617 647 868 933 978 1103 1156 1487 1800 1915 2941 2961", "structure_Å": "C1 0.00 0.00 1.60; H2 0.26 -0.54 2.53; H3 -1.37 -0.49 1.77; C4 0.02 1.49 1.66; H5 -1.11 1.95 1.82; H6 0.45 1.95 2.57; Ir(s) -1.52 -0.63 0.11; Ir(s) 1.26 -0.60 0.05; Ir(s) -1.53 2.20 0.07; Ir(s) 1.26 2.14 0.06"}}, "notes": ["No barrier was sought between the gas and its adsorbed state."], "run_times": ["a search for a fragment's poses with the learned potential PET-MAD (86 atoms): 270 s on 16 vCPUs (Intel Xeon).", "a search for a step's saddles with the learned potential PET-MAD (86 atoms): 900 s on 16 vCPUs (AMD EPYC).", "rev-vdW-DF2 search for a saddle and its ends in our DFT code, with the learned potential PET-MAD choosing the steps, 2 runs (86 atoms): 1,078 to 1,625 s each on 16 vCPUs (Intel Xeon).", "rev-vdW-DF2 relaxation of a slab in our DFT code (80 atoms): 58 s on 16 vCPUs (Intel Xeon).", "rev-vdW-DF2 single point on a slab in our DFT code, with a search for lower electronic states, 3 runs (80 to 86 atoms): 42 to 771 s each on 16 vCPUs (AMD EPYC, Intel Xeon).", "r²SCAN+rVV10 single point on a slab in our DFT code, with a search for lower electronic states, 2 runs (80 to 86 atoms): 184 to 393 s each on 16 vCPUs (AMD EPYC, Intel Xeon).", "optB88-vdW single point on a slab in our DFT code, with a search for lower electronic states, 2 runs (80 to 86 atoms): 68 to 99 s each on 16 vCPUs (AMD EPYC, Intel Xeon).", "RPBE single point on a slab in our DFT code, with a search for lower electronic states, 2 runs (80 to 86 atoms): 50 to 84 s each on 16 vCPUs (AMD EPYC, Intel Xeon).", "searches for saddles and their ends with a learned potential, and not DFT (86 atoms): 10 s on one shared H100.", "rev-vdW-DF2 force constants of an adsorbate by finite differences in our DFT code (86 atoms): 1,260 s on 16 vCPUs (Intel Xeon)."]}